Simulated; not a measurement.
{"step": "AlCl2* → AlCl* + Cl*", "face": "Ni₂Al₃(10-11)", "about": "Part of a network of reactions for the thermal atomic layer deposition of Ni2Al3 on itself. The slab was cut from the crystal at rev-vdW-DF2's lattice (a = 4.023, c = 4.895 Å), and is 8.5 Å thick, with its lowest 56% of atoms held and Al outermost. In rev-vdW-DF2 it had the lowest surface energy of 27 endings of 9 low-index faces that aren't polar, each in its smallest cell, at chemical potentials midway between those of the film's equilibria with its two neighbouring solids. In rev-vdW-DF2's tests of this slab with Cl, CO and an adatom, a finer k-mesh than the energies' moved an energy of adsorption by up to 0.01 eV (0.9%), a wider cell (where the site was the same) by 0.01 eV (0.9%), and more held layers by 0.04 eV (2.9%), where the percentages are of those energies' mean size.", "method": "Plane-wave PAW DFT in our DFT code. rev-vdW-DF2 made the structures and vibrations, from starts that learned potentials proposed, and r²SCAN+rVV10, optB88-vdW and RPBE are single points on those structures. optB88-vdW is close kin to rev-vdW-DF2, so their agreement shows little, and RPBE has no dispersion, so it binds large fragments too weakly. A star marks what is adsorbed. Each fragment is alone in its cell on a clean face, where a film that grows is crowded and rough. Energies are electronic, with no zero-point energy unless they say so. The slab is Al60Ni30, with its lowest 50 atoms held, in a cell of 1.21 nm² by 25 Å, with a dipole correction. Its k-mesh is 2×2 shifted for structures and 3×3 for energies, which are extrapolated from a Gaussian smearing of 0.2 eV. Each energy had a search for lower electronic states. rev-vdW-DF2's also tested for a magnet, and the other methods have spin only where it found one. Wavenumbers are with the slab held still, so by the reduced mass the stretch of a bond to one of its atoms is too low, by up to about half where that atom is much the lighter. Reactants and products are each at their lowest found, and apart, from runs that aren't among those timed here. Atoms count as bonded within 1.22 times the sum of their covalent radii plus 0.1 Å, and hollows of different stacking aren't told apart.", "search": "The learned potential PET-MAD began 18 scans and 40 guesses with the bonds half made, and refined the lowest, which it also tried at 24 other places. Another learned potential climbed from 32 copies of the lowest tops. DFT tried 3 of the lowest paths, and a lower one may exist. Moves between sites and conformers are taken to be faster than the step. One calculator jumped between all these structures, which is the likely cause of any warning on its trajectory's energy.", "known_errors": ["Against 15 barriers of small molecules on Ru, Rh, Ir and NiAl, derived from measurements (three are those of functionals that match molecular beams, one of them RPBE), the mean absolute error was 0.41 eV (46% of the mean size) in rev-vdW-DF2, 0.50 (55%) in r²SCAN+rVV10, 0.35 (39%) in optB88-vdW and 0.16 (18%) in RPBE. On average rev-vdW-DF2 put the 7 from the gas 0.56 eV (77%) too low, the 5 splittings on the surface 0.29 eV (31%) too low and the 3 recombinations 0.28 eV (22%) too high. In rev-vdW-DF2, 29 differences between them of over 0.2 eV (0.87 on average) were 58% off, and 86% had the right sign. So rev-vdW-DF2 missed our pass mark (0.2 eV and 25%, with differences under 50% off and 85% right in sign). RPBE met it. Trends between faces are barely tested. No measured case had a halogen, a precursor or a large ligand, or was on Mo or a silicide.", "In all 26 whole reactions that were checked against tabulated enthalpies (of metal halides, carbonyls and RuO₄), all four methods put the way from the gaseous precursor to the film too far uphill, by a mean 1.6 to 1.9 eV a molecule (47% to 57% of the mean size). Their spread doesn't show this error, and how it's shared among the steps is unknown.", "A random 162 steps were searched again on PET-MAD alone, about three times as hard and from another seed. In rev-vdW-DF2 its top was over 0.1 eV lower (about 14% of a typical barrier) in 24, and that much higher in 11. Only 10 of the lower ones were converged saddles that lead to the products, and those were at most 0.5 eV lower.", "As a test of the program alone, VASP made r²SCAN+rVV10 single points on the same structures for 1099 steps of smaller fragments without spin. Its barriers differed from our DFT code's by a mean 0.004 eV (0.6% of their mean size), and by at most 0.03."], "outcome": "The top is a saddle that was converged on DFT's forces, with a negative curvature along its mode. DFT relaxations from its two sides gave the structures before and after it. Those could stop at 0.05 eV/Å, so either may be a shelf and no true minimum.", "top_above_the_reactants_eV": {"rev-vdW-DF2": 0.18, "r²SCAN+rVV10": 0.09, "optB88-vdW": 0.2, "RPBE": 0.2, "range": "0.11 eV, 66% of their mean size (0.11 eV without RPBE)"}, "reaction_energy_eV": {"rev-vdW-DF2": -0.5, "r²SCAN+rVV10": -0.6, "optB88-vdW": -0.46, "RPBE": -0.63, "range": "0.17 eV, 31% of their mean size (0.14 eV without RPBE)", "signs": "agree"}, "rates": {"about": "By transition-state theory, at kT/h over the highest in free energy of the top and the two sides, with no tunnelling, diffusion or count of equivalent paths. Where two fragments meet, a constant is per site, and is to be multiplied by both coverages. The adsorbate's atoms vibrate harmonically on a rigid slab, with imaginary modes and those under 50 cm⁻¹ raised to that, which understates the entropy of what is loosely bound.", "°C": [200, 300, 400], "forward": {"rev-vdW-DF2_zero_point_change_to_the_top_eV": -0.01, "rev-vdW-DF2_prefactor_over_the_top_at_300_°C_per_s": "2.6e+12", "log10_rate_constant_per_s": {"rev-vdW-DF2": [10.6, 10.9, 11.2], "r²SCAN+rVV10": [11.5, 11.7, 11.8], "optB88-vdW": [10.4, 10.7, 11.0], "RPBE": [10.3, 10.7, 10.9], "range": [1.2, 1.0, 0.9], "range_without_RPBE": [1.1, 1.0, 0.8]}}, "backward": {"rev-vdW-DF2_zero_point_change_to_the_top_eV": 0.0, "rev-vdW-DF2_prefactor_over_the_top_at_300_°C_per_s": "2.4e+12", "log10_rate_constant_per_s": {"rev-vdW-DF2": [5.2, 6.4, 7.3], "r²SCAN+rVV10": [5.0, 6.3, 7.2], "optB88-vdW": [5.3, 6.6, 7.4], "RPBE": [3.5, 5.1, 6.2], "range": [1.8, 1.5, 1.2], "range_without_RPBE": [0.3, 0.3, 0.2]}}}, "in_rev-vdW-DF2": {"apart": {"AlCl2*": "Al to 2 Al; Cl to 1 Al", "AlCl*": "Al to 4 Al", "Cl*": "Cl to 2 Al"}, "along_the_path": {"before": {"eV_against_the_top_on_the_structures_mesh": -0.09, "parting_Al1–Cl3_Å": 2.36, "bonded": "Al to 4 Al; Cl to 1 Al"}, "top": {"eV_against_the_top_on_the_structures_mesh": 0.0, "parting_Al1–Cl3_Å": 2.92, "bonded": "Al to 4 Al; Cl to 1 Al"}, "after": {"eV_against_the_top_on_the_structures_mesh": -0.01, "parting_Al1–Cl3_Å": 3.19, "bonded": "Al to 4 Al; Cl to 1 Al"}}, "at_the_top": {"bonds_to_the_slab_Å": {"Al1–Al(s)": [2.56, 2.67, 2.67, 2.79], "Cl3–Al(s)": [2.25]}, "own_bonds_Å": {"Al1–Cl2": 2.12}, "bader_charge_e": "not given, as its basins were doubtful", "work_function_eV": {"clean": 3.87, "with_it": 4.86}, "largest_move_of_a_slab_atom_Å": 0.36, "wavenumbers_cm-1": "47i 37 53 88 140 152 189 261 516", "structure_Å": "Al1 0.00 0.00 1.92; Cl2 -0.12 -0.21 4.03; Cl3 1.48 2.48 2.34; Al(s) -1.54 1.14 0.06; Al(s) 1.73 -0.82 0.06; Al(s) 1.12 1.88 0.19; Al(s) -0.96 -1.60 0.17"}}, "run_times": ["a search for a fragment's poses with the learned potential PET-MAD (93 atoms): 367 s on 16 vCPUs (AMD EPYC).", "a search for a step's saddles with the learned potential PET-MAD (93 atoms): 507 s on 16 vCPUs (Intel Xeon).", "rev-vdW-DF2 search for a saddle and its ends in our DFT code, with the learned potential PET-MAD choosing the steps, 2 runs (93 atoms): 345 to 349 s each on 16 vCPUs (AMD EPYC).", "rev-vdW-DF2 relaxation of a slab in our DFT code (90 atoms): 31 s on 16 vCPUs (AMD EPYC).", "rev-vdW-DF2 single point on a slab in our DFT code, with a search for lower electronic states, 3 runs (90 to 93 atoms): 43 to 650 s each on 16 vCPUs (AMD EPYC, Intel Xeon).", "r²SCAN+rVV10 single point on a slab in our DFT code, with a search for lower electronic states, 2 runs (90 to 93 atoms): 120 to 135 s each on 16 vCPUs (AMD EPYC).", "optB88-vdW single point on a slab in our DFT code, with a search for lower electronic states, 2 runs (90 to 93 atoms): 32 to 110 s each on 16 vCPUs (AMD EPYC, Intel Xeon).", "RPBE single point on a slab in our DFT code, with a search for lower electronic states, 2 runs (90 to 93 atoms): 42 to 138 s each on 16 vCPUs (AMD EPYC, Intel Xeon).", "searches for saddles and their ends with a learned potential, and not DFT (93 atoms): 6 s on one shared H100.", "rev-vdW-DF2 force constants of an adsorbate by finite differences in our DFT code (93 atoms): 237 s on 16 vCPUs (AMD EPYC)."]}